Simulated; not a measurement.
{"formula": "ZrSnS3", "space_group": "Pnma", "property": "the optical frequencies, with the atoms that move in each", "method": {"name": "lattice dynamics at Γ, starting from the crystal as relaxed in LAK", "program": "VASP 6.6.1", "run_in": "LAK", "as_run": ["VASP calculated the vibrations at Γ from displacements in LAK, for the relaxed crystal."], "in_general": "The harmonic frequencies at the zone centre of the primitive cell are calculated in the ground state's own method and magnetic order, for a metal or an insulator. They leave out the longitudinal shift, anharmonicity and the rest of the zone, so they can't show that a crystal is stable. Against 15 or more crystals' measurements, r²SCAN's and HSE06's highest frequency was typically 2 or 3% off, more if soft. Our DFT code gives the force constants, or VASP the forces on displaced atoms, from which our own scripts take them. The scripts impose the crystal's symmetry and the acoustic sum rule, and find the modes."}, "notes": ["VASP calculated the vibrations at Γ from displacements in LAK, for the relaxed crystal."], "structure": {"cell": {"a": 9.571, "b": 3.801, "c": 14.415}, "sites": [["Zr", "4c", 0.1573, 0.25, 0.0497], ["Sn", "4c", 0.0532, 0.25, 0.6664], ["S", "4c", 0.0128, 0.25, 0.8966], ["S", "4c", 0.1777, 0.25, 0.4969], ["S", "4c", 0.2694, 0.25, 0.211]], "relaxed_in": "LAK", "starting_structure": "a measured one from the Crystallography Open Database"}, "values": {"lowest_optical_vibration_at_Γ_in_cm⁻¹": 25, "highest_vibration_at_Γ_without_the_longitudinal_shift_in_cm⁻¹": 331}, "notes_on_the_results": {"notes": ["Optical vibrations at Γ in cm⁻¹, each with the element that has the largest share of its kinetic energy: 25 (39% Sn), 28 (41% Sn), 36 (84% Sn), 40 (84% Sn), 45 (79% Sn), 49 (71% Sn), 51 (71% Sn), 53 (45% Sn), 61 (56% Zr), 62 (67% Zr), 64 (54% Zr), 69 (46% Zr), 69 (47% Zr), 72 (53% Sn), 76 (79% Zr), 76 (79% Zr), 83 (74% Sn), 121 (45% Sn), 124 (49% Sn), 154 (73% S), 155 (71% S), 156 (46% Zr), 157 (53% Zr), 184 (89% S), 184 (91% S), 198 (85% S), 204 (82% S), 210 (86% S), 217 (88% S), 219 (90% S), 220 (90% S), 220 (89% S), 222 (90% S), 232 (100% S), 233 (100% S), 233 (73% S), 242 (100% S), 243 (100% S), 244 (71% S), 252 (79% S), 255 (78% S), 256 (90% S), 262 (99% S), 263 (86% S), 274 (98% S), 282 (81% S), 282 (76% S), 290 (78% S), 296 (84% S), 300 (59% S), 302 (78% S), 307 (89% S), 322 (97% S), 323 (94% S), 323 (90% S), 329 (66% S), 331 (76% S). In a polar crystal these are the transverse frequencies.", "Each element's frequency in cm⁻¹, if one of its atoms moved in every primitive cell, all in step, with the other atoms held, as a root mean square over sites and directions: Zr 163, Sn 109 and S 238. That leaves out the forces between an atom and its own copies, the nearest 3.8 Å away, so an atom that moved alone could be far faster. The root mean square of all the frequencies at Γ, with the three acoustic ones as zero, is 204 cm⁻¹."]}, "run_times": {"this_calculation": ["VASP, LAK forces in one displaced cell for Γ phonons, 40 runs (20 atoms): from 3.9 min (48 k-points) to 51 min (192 k-points) on 16 vCPUs, summing to 11 h."]}}